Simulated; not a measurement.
{"formula": "Sr2CaP2", "space_group": "Ibam", "property": "point defect", "of": {"defect": "interstitial Ca"}, "method": {"name": "HSE06 supercell at one k-point, with the atoms held where r²SCAN+rVV10 left them after a search in PBEsol, and corrected for its size", "program": "VASP 6.6.1, with our DFT code for the band gap and the permittivities, and pydefect 0.10.1 for the correction"}, "notes": ["Charges from +2 to 0 were calculated, in a supercell of 50 atoms whose images lie 11.9 Å apart. There, at one mean-value k-point, away from Γ, VASP relaxed seven defect structures with PBEsol, and then, with r²SCAN+rVV10, the best at each charge that the defect held. A relaxation stops, often at its first step in the second functional, once it is predicted to gain under 4 meV more in the first or 8 meV in the second, and that gain is counted. One that runs out of steps may have up to 50 meV left. The size correction (after Kumagai and Oba) uses a static permittivity of 11 to 43 by axis.", "Each charge's spin was chosen at a k-point that splits degenerate levels, and in PBEsol unless another came close there, so a higher one may be the true one. Only its likeliest places were calculated, so a lower one may have been missed. Only the nearest neighbours are listed, so longer bonds may be left out.", "The remaining notes are on the crystal's structure and ground state.", "The gap in r²SCAN+rVV10 is typically 20 to 30% too narrow, by our tests."], "caution": "Some of these results are doubtful; see the notes after them.", "values": {"host_band_gap_eV": 1.96, "stable_charges": [2, 1, 0], "further_charges_may_be_stable": true, "transition_levels": [{"charges": "+2/+1", "above_valence_band_eV": null, "below_conduction_band_eV": null}, {"charges": "+1/0", "above_valence_band_eV": null, "below_conduction_band_eV": null}]}, "structure": {"cell": {"a": 7.665, "b": 11.888, "c": 6.544}, "sites": [["Sr", "8j", 0.1401, 0.3535, 0], ["Ca", "4a", 0, 0, 0.25], ["P", "8j", 0.2471, 0.1105, 0]], "relaxed_in": "r²SCAN+rVV10", "starting_structure": "a calculated one from the Alexandria database"}, "ground_state": {"method": "r²SCAN+rVV10", "program": "our DFT code", "energy_above_hull_meV_per_atom": 49, "magnetic_order": "none"}, "notes_on_the_results": {"notes": ["VASP then ran HSE06 on three of the defect's structures and on the perfect cell, with the atoms held. Those are the states that were stable in r²SCAN or might become so, and the hybrid hasn't tested any other charge. The valence-band top is the perfect cell's highest level, moved by r²SCAN's step from its k-point to the true top, and the gap of 2.0 eV is HSE06's by our DFT code.", "A carrier is widely spread in the hybrid. In so small a cell its exchange with itself and the size correction then make its level too deep, so that isn't settled.", "As the Fermi level rises through the gap, the defect's charge goes from +2 to +1, then 0. (+2/+1) isn't settled, and came out 1.70 eV above the valence-band top and 0.26 eV below the conduction-band bottom. (+1/0) isn't settled, and came out 1.77 eV above the valence-band top and 0.19 eV below the conduction-band bottom. No negative state was found to be stable in the gap.", "Counting from the valence-band top, the study from r²SCAN+rVV10's energies, in the same gap, has (+2/+1) at 1.78 eV; (+1/0) at 1.84 eV.", "At a charge of +2, it has 4 P at 2.78 Å and 4 Sr at 3.13 to 3.17 Å. At a charge of +1, with one unpaired electron, it has 4 P at 2.76 to 2.81 Å and 4 Sr at 3.12 to 3.18 Å. At a charge of 0, with two unpaired electrons and 59% of the atoms' spin on three Ca and four Sr, it has 4 P at 2.77 Å and 4 Sr at 3.15 to 3.18 Å.", "At a charge of +1 and 0 a carrier has a wide orbital, which in so small a cell gains up to 0.09 eV too much by exchange with itself, so it may be bound that much less.", "No run was made at a negative charge, since the search stops where PBEsol shows no level of the defect's own for more electrons, so such a state isn't ruled out."], "on_the_method": {"known_error": "This sort of defect wasn't checked systematically, but donors' levels deeper than 0.1 eV were 0.3 eV from measured ones on average, and anion vacancies' 0.5 eV."}}, "run_times": {"this_property": ["Our DFT code, r²SCAN single point, 2 runs (10 atoms): 6 s (32 k-points) and 10 s (144 k-points) on 4 vCPUs (AMD EPYC).", "Our DFT code, r²SCAN single point with band energies, 3 runs (10 atoms): from 7 s (32 k-points, bands at 4 k-points) to 14 s (32 k-points, bands at 63 k-points) on 4 vCPUs, summing to 33 s.", "Our DFT code, HSE06 single point with band energies (10 atoms, 32 k-points, bands at 1 k-point): 48 s on 16 vCPUs (Intel Xeon).", "Our DFT code, r²SCAN DFPT Γ-point phonons, permittivity and Born charges with their ground state (10 atoms, 48 k-points, further k-points of its own for the field's response): 56 s on 16 vCPUs (AMD EPYC).", "Our DFT code, r²SCAN DFPT Γ-point phonons with their ground state (10 atoms, 240 k-points): 97 s on 16 vCPUs (Intel Xeon).", "pydefect, finite-size charge corrections, 8 runs: 2 s each on 4 vCPUs, summing to 16 s.", "Its runs, timed or not, include those on the perfect crystal, and the semilocal search for the defect's structures."]}}